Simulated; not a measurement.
{"formula": "SrAl2As2", "space_group": "P6_3/mmc", "property": "vacancy", "of": {"defect": "As vacancy", "charge": 0}, "method": {"name": "r²SCAN supercell, relaxed in a fixed cell", "program": "dft", "known_error": "In 25 pure metals the vacancy's energy was 0.3 eV from the measured one on average and up to 1.1 eV off, and five vacancies other than O's in compounds with a gap were 0.2 to 1.1 eV too low; no alloy or metallic compound was checked, and of magnetic compounds only two oxides, whose O vacancies were 0.3 and 0.9 eV too high."}, "notes": ["It is in a supercell of 70 atoms that repeats every 10.7 Å.", "In the compound the chemical potential of As is at most its element's, and wherever it is lower, the vacancy costs less by as much.", "Only the neutral defect was calculated, though in a crystal with a gap a charged one may cost less."], "caution": "The crystal's structure or ground state is in some doubt; see the notes after the results.", "values": {"formation_energy_with_its_atom_put_in_its_element_eV": 4.21, "the_same_with_no_atom_moved_eV": 4.32, "element_as": "black As (space group Cmce, not its usual form)", "change_of_net_moment_muB": 1.0}, "structure": {"cell": {"a": 4.036, "c": 17.564}, "sites": [["Sr", "2a", 0, 0, 0], ["Al", "4f", "1/3", "2/3", 0.1766], ["As", "4f", "1/3", "2/3", 0.6192]], "relaxed_in": "r²SCAN", "starting_structure": "a guess, made by putting other elements into another crystal's structure, and relaxing or resizing it with learned potentials"}, "ground_state": {"method": "r²SCAN", "program": "dft", "energy_above_hull_meV_per_atom": 48, "magnetic_order": "none"}, "notes_on_the_results": {"notes": ["Relaxing moves the nearest atoms: 3 Al by 0.17 Å inwards.", "The crystal's gap in r²SCAN is 0.45 eV, and the vacancy leaves 1.0 empty states in it, about 0.2 eV above the valence band. Its filled levels lie in the valence band or near it, so any electrons that it frees lie that low, which doesn't rule out a deep donor.", "A learned potential (PET-OMat) gave DFT its first guess, and found no other low minimum by pushing the atoms around this vacancy.", "The remaining notes are on the crystal's structure and ground state.", "Another structure of this formula, one built by analogy with a form of SrGa₂As₂, in space group P2/m, lies 7 meV per atom below the crystal.", "In r²SCAN, a gap as narrow as this crystal's is often half the real one, or less."]}, "run_times": {"this_property": ["The learned potential PET-OMat, relaxations of a supercell with a vacancy (69 atoms, 1 defect position): 30 s on 16 vCPUs (Intel Xeon).", "r²SCAN relaxation in a fixed cell, 3 runs (18 k-points): from 67 s (69 atoms, 5 steps) to 2.3 min (69 atoms, spin-polarised, 4 steps) on 16 vCPUs (Intel Xeon), summing to 4.6 min.", "r²SCAN single point, 4 runs (69 atoms, spin-polarised): from 49 s to 80 s (both of those: 18 k-points) on 16 vCPUs, summing to 4.3 min.", "r²SCAN single point, 2 runs (10 atoms): 10 s (126 k-points) and 12 s (336 k-points) on 4 vCPUs (Intel Xeon).", "Together these used 2.5 vCPU-hours.", "Its runs, timed or not, include those on the perfect crystal, but not any shared ones behind its element's energy."]}}